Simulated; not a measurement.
{"formula": "Mn3Fe(PO4)4", "space_group": "Pm", "property": "magnetic ground state among collinear orders", "method": {"name": "r²SCAN+U (U = 1.7 eV on Mn and 2.5 eV on Fe)", "program": "dft", "known_error": "On oxides and halides with a U in our tests, it told rightly whether a magnet has a net moment or is an antiferromagnet in 158 of 184, missed measured ordered moments by 0.3 μB on average, and gave an order to 10 of 11 that really have none. Its competing phases and elements may have used one too. Put on one zero, their energies agreed within 0.13 meV per atom in nine of ten, but about one magnetic run in fifty ended in another state."}, "notes": ["The moments are spins alone, and a site's is that within a sphere whose radius is about 0.4 of its atom's shortest bond.", "A label such as Mn1 counts that element's sites, in the structure's order.", "In our tests on oxides, the gap in r²SCAN with a U missed measured ones by 0.5 eV on average, and was about as often too wide as too narrow."], "caution": "Some of these results are doubtful; see the notes after them.", "values": {"magnetic_order": "ferrimagnetic", "kind_of_order_is_decided_in_this_method": false, "net_moment_μB_per_formula_unit": 1.0, "magnetisation_T": 0.042, "site_moments_μB": {"Mn1": -3.3, "Mn2": -3.29, "Mn3": 3.29, "Fe": 3.97, "O5": 0.08, "O7": 0.09, "O10": 0.05, "O12": 0.06}, "list_of_orders": [{"order": "spins opposed in all of the Fe–Mn2 pairs at 3.80 Å, all of the Mn1–Mn3 pairs at 3.88 Å, all of the Mn1–Mn2 pairs at 5.09 Å and none of the Fe–Mn3 pairs at 5.11 Å", "energy_meV_per_magnetic_atom": -18.7}, {"order": "spins opposed in all of the Fe–Mn2 pairs at 3.80 Å, all of the Mn1–Mn3 pairs at 3.88 Å, all of the Mn1–Mn2 pairs at 5.09 Å and all of the Fe–Mn3 pairs at 5.11 Å", "energy_meV_per_magnetic_atom": -18.6}, {"order": "the ground state's order (spins opposed in all of the Fe–Mn2 pairs at 3.80 Å, all of the Mn1–Mn3 pairs at 3.88 Å, none of the Mn1–Mn2 pairs at 5.09 Å and none of the Fe–Mn3 pairs at 5.11 Å)", "energy_meV_per_magnetic_atom": -18.4}, {"order": "Fe opposed to Mn (spins opposed in all of the Fe–Mn2 pairs at 3.80 Å, none of the Mn1–Mn3 pairs at 3.88 Å, none of the Mn1–Mn2 pairs at 5.09 Å and all of the Fe–Mn3 pairs at 5.11 Å)", "energy_meV_per_magnetic_atom": -13.9}, {"order": "parallel spins", "energy_meV_per_magnetic_atom": 0}]}, "structure": {"cell": {"a": 4.802, "b": 5.904, "c": 9.708, "beta": 90.39}, "sites": [["Mn", "1a", 0, 0, 0], ["Mn", "1a", 0.3394, 0, 0.4976], ["Mn", "1b", 0.498, 0.5, 0.9293], ["Fe", "1b", 0.859, 0.5, 0.4364], ["P", "1a", 0.5169, 0, 0.8113], ["P", "1a", 0.8141, 0, 0.3116], ["P", "1b", 0.023, 0.5, 0.1168], ["P", "1b", 0.3145, 0.5, 0.6214], ["O", "1a", 0.1303, 0, 0.3362], ["O", "1a", 0.2027, 0, 0.8361], ["O", "1a", 0.5646, 0, 0.6556], ["O", "1a", 0.7671, 0, 0.1558], ["O", "1b", 0.0745, 0.5, 0.2711], ["O", "1b", 0.2557, 0.5, 0.7755], ["O", "1b", 0.6242, 0.5, 0.5967], ["O", "1b", 0.7079, 0.5, 0.0912], ["O", "2c", 0.1678, 0.2964, 0.0462], ["O", "2c", 0.1628, 0.2987, 0.548], ["O", "2c", 0.6649, 0.2034, 0.8805], ["O", "2c", 0.6707, 0.2046, 0.3821]], "relaxed_in": "r²SCAN+U (U = 1.7 eV on Mn and 2.5 eV on Fe)", "starting_structure": "a calculated one from the Alexandria database"}, "ground_state": {"method": "r²SCAN+U", "program": "dft", "energy_above_hull_meV_per_atom": 14}, "notes_on_the_results": {"notes": ["By their coarse meshes of k-points, the list's energies can be several meV off.", "The magnetic order is undecided, since the lowest states are too close to rank with confidence. One of them has opposed spins and no net moment, and the values are for another. Spins are opposed in all of the Fe–Mn2 pairs at 3.79 Å and in all of the Mn1–Mn3 pairs at 3.87 Å.", "No state is clearly lower than this one, of those found from 35 collinear starts. The list's distances and energies, per Mn or Fe atom, are from rougher runs with fewer k-points, on the structure relaxed from parallel spins. With the two compared states relaxed and with the full k-points, this state lies 19.2 meV per Mn or Fe atom below parallel spins. The list leaves out further states, from −18.3 up.", "The electrons with a U may settle in several states, and this is the lowest that a search found in this cell."]}}